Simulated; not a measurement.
{"formula": "Sr3GeO5", "space_group": "P4/ncc", "property": "point defect", "of": {"defect": "interstitial H"}, "method": {"name": "DD-RSH-CAM supercell at one k-point, with the atoms held where r²SCAN left them after a search in PBEsol, and corrected for its size", "program": "VASP 6.6.1, with our DFT code for the band gap and the permittivities, and pydefect 0.10.1 for the correction", "known_error": "Hydrogen's levels were 0.13 eV from measured ones on average in eight semiconductors, though in wide gaps it came out deep where a shallow state is also seen."}, "notes": ["Charges from +1 to −1 were calculated, in a supercell of 72 atoms whose images lie 10.0 Å apart. There, at one mean-value k-point, away from Γ, VASP relaxed twelve defect structures with PBEsol, and then, with r²SCAN, the best at each charge that the defect held. A relaxation stops, often at its first step in the second functional, once it is predicted to gain under 4 meV more in the first or 8 meV in the second, and that gain is counted. One that runs out of steps may have up to 50 meV left. The size correction (after Kumagai and Oba) uses a static permittivity of 11.0 to 14.0 by axis.", "Only its likeliest places were calculated, so a lower one may have been missed. Only the nearest neighbours are listed, so longer bonds may be left out.", "In our tests on nine oxides of Zn, Cd or main-group metals, DD-RSH-CAM's gap was always wider than the measured one, by 0.7 eV on average. So this gap may be too wide, and levels may lie nearer one edge or both than is given.", "The remaining notes are on the crystal's structure and ground state.", "The gap in r²SCAN is typically 20 to 30% too narrow, by our tests."], "values": {"host_band_gap_eV": 6.31, "stable_charges": [1, -1], "transition_levels": [{"charges": "+1/-1", "above_valence_band_eV": 4.9, "below_conduction_band_eV": 1.41}]}, "structure": {"origin_choice": 2, "cell": {"a": 7.074, "c": 11.116}, "sites": [["Sr", "4c", 0.25, 0.25, 0.0114], ["Sr", "8f", 0.0558, 0.9442, 0.25], ["Ge", "4b", 0.75, 0.25, 0], ["O", "4c", 0.25, 0.25, 0.2921], ["O", "16g", 0.0755, 0.663, 0.4023]], "relaxed_in": "r²SCAN", "starting_structure": "a calculated one from the Alexandria database"}, "ground_state": {"method": "r²SCAN", "program": "our DFT code", "energy_above_hull_meV_per_atom": 6, "magnetic_order": "none"}, "notes_on_the_results": {"notes": ["VASP then ran DD-RSH-CAM on three of the defect's structures and on the perfect cell, with the atoms held. Those are the states that were stable in r²SCAN or might become so, and the hybrid hasn't tested any other charge. The valence-band top is the perfect cell's highest level, moved by r²SCAN's step from its k-point to the true top, and the gap of 6.3 eV is DD-RSH-CAM's by our DFT code. DD-RSH-CAM's share of exact exchange falls from 100% at short range to 30% at long range, which is the inverse of the crystal's electronic permittivity, and is half way between at 0.3 Å.", "As the Fermi level rises through the gap, the defect's charge goes from +1 to −1. (+1/−1) lies 4.90 eV above the valence-band top and 1.41 eV below the conduction-band bottom. It takes more than one electron at once (negative U), and there the charge 0 lies 1.18 eV higher.", "Counting from the valence-band top, the study from r²SCAN's energies, in HSE06's gap of 4.6 eV, has (+1/−1) at 3.53 eV. That puts (+1/−1) 1.09 eV below HSE06's conduction-band bottom.", "At a charge of +1, it has 1 O at 0.96 Å. At a charge of −1, it has 1 Ge at 1.63 Å and 2 Sr at 2.21 to 2.30 Å."]}, "run_times": {"this_property": ["Our DFT code, r²SCAN DFPT permittivity and Born charges with their ground state (36 atoms, 16 k-points, further k-points of its own for the field's response): 30 s on 16 vCPUs (AMD EPYC).", "Our DFT code, RPA@r²SCAN dielectric matrix at one q-point with its ground state (36 atoms, 2 k-points, 2,320 empty bands, 100 eV screening cutoff): 4.8 min on 16 vCPUs (Intel Xeon).", "Our DFT code, DD-RSH-CAM single point (36 atoms, 18 k-points): 2.9 min on 16 vCPUs (Intel Xeon).", "Our DFT code, DD-RSH-CAM's screened stand-in single point with band energies (36 atoms, 18 k-points, bands at 1 k-point): 1.7 min on 16 vCPUs (AMD EPYC).", "Our DFT code, r²SCAN single point (36 atoms, 16 k-points): 12 s on 4 vCPUs (Intel Xeon).", "Our DFT code, HSE06 single point with band energies (36 atoms, 18 k-points, bands at 1 k-point): 2.5 min on 16 vCPUs (Intel Xeon).", "Our DFT code, r²SCAN single point with band energies (36 atoms, 32 k-points, bands at 4 k-points): 21 s on 4 vCPUs (Intel Xeon).", "Our DFT code, r²SCAN DFPT Γ-point phonons, permittivity and Born charges with their ground state (36 atoms, 16 k-points, further k-points of its own for the field's response): 1.8 min on 16 vCPUs (AMD EPYC).", "pydefect, finite-size charge corrections, 17 runs: 2 to 5 s each on 4 vCPUs, summing to 44 s.", "Its runs, timed or not, include those on the perfect crystal, and the semilocal search for the defect's structures."]}}